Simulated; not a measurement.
{"material": "amorphous SiO₂/largely crystalline HfO₂ with an oxide layer of 75% Ca and 25% V", "family": "dipole layers between amorphous silica and largely crystalline hafnia", "design": {"dopant": "Ca", "codopant": "V", "share": 25}, "added_cations_1e14_per_cm2": {"Ca": 5.44, "V": 1.81}, "method": "Learned potentials made this structure. NEP89 quenched the two films, and PET-MAD relaxed them, and then, with every mass set to 25 u, melted the middle of the stack at 5000 K, held it at 3200 K for 4.5 ps, cooled it to 1400 K in 9 ps and then to 100 K, and relaxed it. r²SCAN at 500 eV (PAW, Γ point, dipole correction) then relaxed it for up to 12 steps, towards 0.12 eV/Å. Atoms tagged 0 stayed where the potentials put them, and those tagged 2 moved as one body. The undoped stacks' and crystalline oxides' values were calculated beforehand in the DFT code, with the same PAW files. A threshold shift is the vacuum step of a blank, which is the same stack with a layer of HfO₂, less this stack's.", "check_against_measurements": "This method missed its check: for six elements, differences between mean shifts were 0.32 V off, where 0.25 was allowed and predicting no change gives 0.44. That supports a large change's direction, and not its size. The other quantities are unchecked. No measured shift was compared for Ca. No measured shift was compared for V.", "limits": "There is no silicon channel, gate metal or fixed charge, and the layer was put at the interface by hand. The potentials have no explicit long-range electrostatics. PET-MAD's energies favour large dipoles more than r²SCAN's do, so it probably exaggerates differences between layers. The slab's free faces can set its gap. The melt's height is fixed by an assumed volume for each oxide, which the added thickness mostly repeats.", "note": "This is one small glass. Its step scatters from glass to glass by 0.6 to 1.2 V, depending on the layer, so only the mean of many is a prediction. A state's shares are as the DFT code divides it among the atoms, and another division would give other shares.", "zero_of_the_shifts": "The blank only adds HfO₂ to HfO₂, which should shift nothing, yet its vacuum step lies 0.26 ± 0.05 V from that of the stack with no layer, for an unknown cause. So the zero of these shifts is unsure by about that much, and those from the blank were mostly more negative than the measured ones.", "threshold_shift_of_all_cells_V": {"mean": -0.585, "standard_error": 0.078, "cells": 127, "mean_from_the_stack_with_no_layer": -0.326}, "r2SCAN": {"vacuum_step_hafnia_less_silica_eV": 0.842, "slab_gap_eV": 2.462, "highest_filled_state_shares": {"O": 0.95, "Si": 0.02, "Hf": 0.01, "V": 0.0, "Ca": 0.02}, "lowest_empty_state_shares": {"O": 0.24, "Si": 0.0, "Hf": 0.02, "V": 0.73, "Ca": 0.01}, "threshold_shift_V": -1.638, "largest_force_left_eV_per_angstrom": 0.094, "dopants": {"Ca": {"effective_coordination_number": 4.86, "oxygen_bond_angstrom": 2.335, "share_of_its_oxygens_on_Si": 0.58, "share_of_its_oxygens_on_Hf": 0.38}, "V": {"effective_coordination_number": 3.94, "oxygen_bond_angstrom": 1.745, "share_of_its_oxygens_on_Si": 0.0, "share_of_its_oxygens_on_Hf": 0.67}}, "Si_O_Si_bridges": 44, "oxygens_on_one_Si": 8, "O_O_bonds": 0}, "structure_from_the_learned_potentials": {"cell_angstrom": [10.5, 10.5, 29.0], "elements": "O Si O O Si O O O Si O O O Si Si O O Si O O Si Si Si O O O O O O O Si Si O O Si O Si Si O Si O O O O O O O Si O O Si O Si O Si O Si O O O Si O O O Si O O Si Si O O O O O O Hf O O Hf O Hf O Hf O O Hf O O O O O O Hf O O Hf Hf O O Hf O Hf O O O O O O Hf Hf Hf O Hf O Hf Hf O Hf O O O O Hf O O O Hf Hf O O Hf O O O Hf O O Hf O O O Hf O O O O V Ca O Ca O O O Ca V Ca O O Ca O Ca O O O", "tags": "1110100111100111100000000110110111001101000010001111101001101001000010112221222212112121221121211111221121111122211211221122122112221211122212211111111111111111111", "positions_angstrom": [[9.722, 7.555, 12.602], [9.594, 9.125, 12.28], [5.924, 6.095, 9.301], [5.727, 4.44, 7.46], [3.068, 8.194, 11.267], [9.86, 3.636, 6.06], [4.069, 10.345, 7.798], [7.537, 7.832, 10.509], [1.971, 1.804, 11.038], [6.804, 3.804, 9.824], [4.376, 7.697, 10.408], [3.89, 1.062, 5.456], [5.192, 7.603, 6.244], [6.027, 0.866, 11.088], [1.229, 5.606, 10.734], [3.229, 5.709, 9.141], [1.734, 6.423, 9.418], [2.062, 2.992, 5.809], [9.553, 6.292, 6.218], [6.739, 4.906, 8.617], [4.602, 10.347, 6.253], [10.162, 10.208, 6.686], [0.714, 2.523, 7.996], [4.682, 3.587, 5.372], [3.867, 2.398, 7.714], [7.982, 9.399, 12.658], [2.28, 1.276, 12.514], [0.279, 1.008, 5.888], [8.932, 2.316, 9.335], [8.547, 8.668, 9.555], [3.622, 2.554, 6.095], [1.603, 5.277, 13.296], [4.836, 1.375, 12.083], [6.851, 8.536, 11.824], [6.201, 0.14, 6.421], [4.479, 6.776, 9.088], [2.263, 6.668, 14.076], [0.575, 1.382, 10.421], [4.22, 1.172, 8.74], [3.105, 1.442, 9.898], [7.399, 4.626, 5.484], [4.439, 8.884, 5.546], [8.222, 4.952, 7.931], [5.248, 6.187, 5.449], [5.588, 1.348, 9.547], [1.017, 6.368, 7.925], [5.783, 4.693, 5.867], [9.318, 7.638, 8.554], [3.486, 6.244, 15.035], [2.262, 4.899, 11.84], [3.344, 9.712, 11.646], [3.638, 0.4, 12.735], [10.434, 10.086, 13.224], [8.778, 4.847, 6.384], [6.02, 9.786, 11.151], [7.301, 9.563, 6.923], [8.658, 9.953, 6.145], [2.146, 3.399, 11.196], [2.734, 7.453, 12.677], [10.303, 7.266, 7.309], [7.341, 1.741, 11.361], [10.142, 0.188, 8.24], [4.367, 7.405, 7.614], [8.101, 2.982, 10.583], [7.586, 9.566, 8.526], [0.325, 8.695, 6.655], [10.347, 1.604, 9.007], [0.586, 2.57, 6.38], [8.856, 3.939, 11.549], [6.732, 8.081, 6.521], [9.552, 9.411, 10.601], [1.939, 7.919, 10.066], [8.738, 9.409, 21.614], [5.238, 6.686, 21.813], [1.739, 8.16, 23.199], [9.786, 7.895, 18.858], [3.48, 1.764, 23.623], [10.485, 0.324, 22.093], [5.231, 4.156, 21.616], [10.485, 5.572, 22.1], [5.314, 2.44, 19.193], [5.24, 8.159, 23.203], [3.428, 5.234, 19.979], [9.592, 8.692, 16.017], [6.986, 0.322, 22.1], [3.514, 0.224, 19.944], [6.984, 1.762, 23.628], [7.018, 0.187, 20.017], [10.488, 9.455, 23.566], [1.736, 6.685, 21.811], [4.896, 6.243, 17.935], [7.057, 1.641, 18.435], [1.735, 1.436, 21.807], [8.58, 0.195, 17.904], [8.732, 2.908, 23.204], [3.357, 7.102, 17.104], [3.61, 8.226, 19.156], [6.468, 1.707, 16.455], [3.372, 1.782, 18.457], [1.508, 2.79, 18.791], [1.733, 2.908, 23.2], [6.991, 9.455, 23.576], [7.025, 5.892, 15.174], [3.861, 10.499, 14.234], [3.488, 7.016, 23.623], [4.007, 1.565, 16.587], [7.188, 8.044, 19.442], [5.222, 4.652, 19.1], [1.935, 9.428, 19.275], [10.499, 7.199, 16.779], [10.485, 1.761, 23.624], [3.486, 5.572, 22.098], [8.737, 6.686, 21.812], [5.116, 10.334, 15.937], [1.648, 4.719, 19.25], [8.735, 1.439, 21.81], [10.381, 1.464, 18.107], [1.625, 5.785, 17.597], [3.49, 9.458, 23.574], [10.489, 7.013, 23.627], [1.89, 0.417, 17.976], [8.694, 9.484, 19.453], [5.243, 9.406, 21.618], [5.236, 1.435, 21.814], [6.424, 4.037, 17.392], [8.739, 8.159, 23.2], [6.985, 5.571, 22.101], [10.418, 5.469, 19.975], [6.937, 5.386, 19.964], [3.485, 0.322, 22.097], [6.976, 4.204, 23.577], [1.742, 9.407, 21.613], [4.2, 8.645, 16.298], [5.232, 2.91, 23.202], [0.022, 0.008, 19.829], [8.88, 5.781, 17.531], [5.384, 9.099, 19.505], [8.727, 4.158, 21.619], [6.99, 7.012, 23.628], [1.733, 4.157, 21.617], [8.624, 6.282, 19.395], [10.478, 4.204, 23.573], [3.481, 4.207, 23.574], [8.795, 2.623, 18.571], [3.855, 5.079, 11.882], [8.274, 5.024, 15.906], [4.451, 3.672, 10.328], [1.581, 8.339, 17.575], [0.97, 9.907, 15.209], [8.405, 3.502, 15.306], [6.191, 7.52, 12.834], [3.834, 3.747, 17.683], [9.753, 5.449, 12.862], [5.184, 3.124, 16.495], [8.406, 0.971, 15.302], [6.813, 9.869, 15.181], [5.541, 10.33, 18.009], [5.251, 5.705, 13.753], [5.066, 3.686, 14.985], [7.914, 8.03, 14.615], [1.29, 7.488, 15.033], [9.627, 5.881, 15.197], [10.444, 1.25, 16.215]]}, "structure_after_r2SCAN": {"cell_angstrom": [10.5, 10.5, 29.0], "elements": "O Si O O Si O O O Si O O O Si Si O O Si O O Si Si Si O O O O O O O Si Si O O Si O Si Si O Si O O O O O O O Si O O Si O Si O Si O Si O O O Si O O O Si O O Si Si O O O O O O Hf O O Hf O Hf O Hf O O Hf O O O O O O Hf O O Hf Hf O O Hf O Hf O O O O O O Hf Hf Hf O Hf O Hf Hf O Hf O O O O Hf O O O Hf Hf O O Hf O O O Hf O O Hf O O O Hf O O O O V Ca O Ca O O O Ca V Ca O O Ca O Ca O O O", "tags": "1110100111100111100000000110110111001101000010001111101001101001000010112221222212112121221121211111221121111122211211221122122112221211122212211111111111111111111", "positions_angstrom": [[9.833, 7.506, 12.375], [9.684, 9.087, 12.197], [5.925, 6.092, 9.299], [5.727, 4.44, 7.46], [3.038, 8.24, 11.17], [9.86, 3.636, 6.06], [4.069, 10.345, 7.798], [7.536, 7.836, 10.465], [1.948, 1.831, 10.992], [6.8, 3.785, 9.8], [4.374, 7.736, 10.365], [3.89, 1.062, 5.456], [5.192, 7.603, 6.244], [6.032, 0.869, 11.076], [1.195, 5.61, 10.652], [3.234, 5.714, 9.109], [1.745, 6.43, 9.379], [2.062, 2.992, 5.809], [9.553, 6.292, 6.218], [6.739, 4.906, 8.617], [4.602, 10.347, 6.253], [10.162, 10.208, 6.686], [0.714, 2.523, 7.996], [4.682, 3.587, 5.372], [3.867, 2.398, 7.714], [8.072, 9.335, 12.621], [2.269, 1.345, 12.469], [0.279, 1.008, 5.888], [8.894, 2.27, 9.256], [8.556, 8.677, 9.54], [3.622, 2.554, 6.095], [1.57, 5.268, 13.176], [4.811, 1.388, 12.027], [6.894, 8.532, 11.8], [6.201, 0.14, 6.421], [4.479, 6.776, 9.088], [2.204, 6.67, 13.927], [0.539, 1.395, 10.427], [4.22, 1.172, 8.74], [3.084, 1.45, 9.861], [7.399, 4.626, 5.484], [4.439, 8.884, 5.546], [8.222, 4.952, 7.931], [5.248, 6.187, 5.449], [5.594, 1.336, 9.53], [1.017, 6.368, 7.925], [5.783, 4.693, 5.867], [9.318, 7.638, 8.554], [3.421, 6.226, 14.869], [2.234, 4.904, 11.738], [3.272, 9.785, 11.449], [3.578, 0.4, 12.608], [10.557, 10.045, 13.094], [8.778, 4.847, 6.384], [6.052, 9.798, 11.174], [7.301, 9.563, 6.923], [8.658, 9.953, 6.145], [2.139, 3.42, 11.073], [2.714, 7.48, 12.556], [10.303, 7.266, 7.309], [7.34, 1.753, 11.346], [10.142, 0.188, 8.24], [4.367, 7.405, 7.614], [8.106, 2.955, 10.516], [7.586, 9.566, 8.526], [0.325, 8.695, 6.655], [10.347, 1.604, 9.007], [0.586, 2.57, 6.38], [8.934, 3.907, 11.414], [6.732, 8.081, 6.521], [9.557, 9.456, 10.535], [1.936, 7.94, 9.962], [8.605, 9.342, 21.235], [5.106, 6.619, 21.434], [1.606, 8.094, 22.82], [9.67, 7.833, 18.548], [3.348, 1.698, 23.244], [10.352, 0.257, 21.714], [5.099, 4.09, 21.237], [10.352, 5.506, 21.721], [5.183, 2.397, 18.769], [5.108, 8.093, 22.824], [3.31, 5.152, 19.59], [9.523, 8.649, 15.8], [6.854, 0.255, 21.721], [3.378, 0.204, 19.558], [6.852, 1.695, 23.249], [6.908, 0.125, 19.652], [10.356, 9.389, 23.187], [1.604, 6.619, 21.432], [4.879, 6.239, 17.65], [6.939, 1.571, 18.075], [1.602, 1.37, 21.428], [8.459, 0.145, 17.53], [8.6, 2.842, 22.825], [3.258, 7.051, 16.925], [3.478, 8.164, 18.883], [6.363, 1.63, 16.095], [3.241, 1.743, 18.06], [1.39, 2.747, 18.405], [1.6, 2.841, 22.821], [6.859, 9.389, 23.197], [6.957, 5.791, 14.928], [3.757, 10.339, 14.041], [3.355, 6.949, 23.244], [3.91, 1.499, 16.221], [7.078, 7.986, 19.082], [5.117, 4.591, 18.742], [1.818, 9.416, 18.952], [10.401, 7.125, 16.544], [10.352, 1.694, 23.245], [3.354, 5.506, 21.719], [8.605, 6.62, 21.433], [5.042, 10.248, 15.688], [1.504, 4.65, 18.943], [8.602, 1.372, 21.432], [10.256, 1.44, 17.771], [1.518, 5.745, 17.306], [3.358, 9.391, 23.195], [10.357, 6.947, 23.248], [1.77, 0.364, 17.576], [8.58, 9.435, 19.081], [5.111, 9.34, 21.239], [5.104, 1.368, 21.435], [6.346, 3.988, 16.995], [8.607, 8.093, 22.822], [6.853, 5.505, 21.722], [10.291, 5.418, 19.62], [6.806, 5.314, 19.601], [3.353, 0.256, 21.718], [6.843, 4.137, 23.198], [1.61, 9.34, 21.234], [4.053, 8.61, 16.103], [5.1, 2.843, 22.823], [-0.098, -0.033, 19.454], [8.763, 5.68, 17.257], [5.281, 9.0, 19.165], [8.594, 4.092, 21.24], [6.857, 6.945, 23.249], [1.6, 4.09, 21.238], [8.486, 6.24, 19.092], [10.345, 4.137, 23.194], [3.349, 4.14, 23.195], [8.663, 2.575, 18.219], [3.823, 5.103, 11.772], [8.178, 4.896, 15.658], [4.468, 3.611, 10.366], [1.464, 8.3, 17.307], [1.021, 9.888, 15.171], [8.331, 3.413, 14.978], [6.198, 7.494, 12.747], [3.75, 3.719, 17.239], [9.744, 5.422, 12.749], [5.095, 3.062, 16.127], [8.349, 0.842, 14.98], [6.714, 9.758, 14.914], [5.464, 10.271, 17.703], [5.172, 5.705, 13.619], [4.972, 3.599, 14.596], [7.831, 7.926, 14.542], [1.189, 7.463, 14.828], [9.539, 5.814, 14.979], [10.339, 1.249, 15.891]]}, "run_times": ["melt and quench of 2 cells with the learned potential PET-MAD, 64 runs (163 atoms): 2,409 to 5,309 s each on 4 vCPUs (AMD EPYC, Intel Xeon).", "r²SCAN relaxation, 127 runs (163 atoms): 123 to 1,104 s each on 16 vCPUs (AMD EPYC, Intel Xeon).", "HSE06 single point, 4 runs (163 atoms): 705 to 958 s each on 16 vCPUs (AMD EPYC, Intel Xeon)."]}